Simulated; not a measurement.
{"formula": "InGa3O6", "space_group": "P-1", "property": "point defect", "of": {"defect": "Ga vacancy", "site": ["Ga", "2i", 0.1081, 0.1729, 0.7089]}, "method": {"name": "r²SCAN supercell at one k-point, searched from several starting structures in PBEsol, corrected for its size, and set against HSE06's band edges", "program": "VASP 6.6.1, with our DFT code for the band edges and the permittivity, and pydefect 0.10.1 for the correction", "known_error": "This sort of defect wasn't checked systematically, but donors' levels deeper than 0.1 eV were 0.4 eV from measured ones on average, and anion vacancies' 0.6 eV, and localised holes were up to 0.8 eV too deep; formation energies were 0.5 eV off for Schottky and Frenkel pairs, nearly all in halides, and a like calculation of neutral oxygen vacancies was 0.8 eV off."}, "notes": ["At a charge of −1 or above, the vacancy's holes can bond the anions around it in many ways. So further starting structures brought those anions together, or moved one towards the empty site. The most promising new structures, if any, were also relaxed in r²SCAN, and count where it finds them clearly lower. A still lower one isn't ruled out.", "O₂ is taken as no richer than at 1000 K and 1 bar, and all else is at 0 K.", "The remaining notes are on the crystal's structure and ground state.", "The gap in r²SCAN is typically 20 to 30% too narrow, by our tests."], "caution": "Some of these results are doubtful; see the notes after them.", "structure": {"cell": {"a": 6.289, "b": 6.498, "c": 6.677, "alpha": 72, "beta": 61.95, "gamma": 75.79}, "sites": [["In", "2i", 0.0768, 0.3118, 0.195], ["Ga", "2i", 0.1081, 0.1729, 0.7089], ["Ga", "2i", 0.4052, 0.8117, 0.2941], ["Ga", "2i", 0.4222, 0.6883, 0.8169], ["O", "2i", 0.0628, 0.6664, 0.0614], ["O", "2i", 0.1295, 0.9665, 0.2635], ["O", "2i", 0.2392, 0.3233, 0.4042], ["O", "2i", 0.3013, 0.6778, 0.6035], ["O", "2i", 0.3683, 0.0101, 0.7688], ["O", "2i", 0.4555, 0.3527, 0.9321]], "relaxed_in": "r²SCAN", "starting_structure": "an ordered model of a disordered alloy, made by putting other elements into a structure from the Materials Project or the Crystallography Open Database and relaxing it with the learned potential PET-OMat"}, "values": {"host_band_gap_eV": 3.76, "stable_charges": null, "transition_levels": [{"charges": "-1/-2", "above_valence_band_eV": null, "below_conduction_band_eV": null}, {"charges": "-2/-3", "above_valence_band_eV": 2.72, "below_conduction_band_eV": 1.04, "kind": "hole localised at the defect"}], "formation_energy_with_fermi_level_at_valence_band_top_eV": {"+3": 1.78, "+2": 2.75, "+1": 4.04, "0": 5.73, "-1": null, "-2": 9.69, "-3": 12.41}, "formation_energy_with_fermi_level_in_mid_gap_eV": null, "growth_for_these_energies": {"favours_the_defect": "most", "chemical_potentials_from_elements_at_0_K_eV": {"Ga": -3.57}, "in_equilibrium_with": ["the phases into which the crystal would decompose, in its place", "O₂ gas at 1000 K and 1 bar", "solid Ga₂O₃ from the Materials Project"]}, "opposite_growth": {"chemical_potentials_from_elements_at_0_K_eV": {"Ga": -0.59}, "in_equilibrium_with": ["the phases into which the crystal would decompose, in its place", "solid Ga₂O₃ from the Materials Project", "solid InGaO₃ from the Materials Project", "solid InO from Alexandria"], "adds_to_formation_energy_eV": 2.98}, "unpaired_electrons": {"-2": 1, "-3": 0}}, "ground_state": {"method": "r²SCAN", "program": "our DFT code", "energy_above_hull_meV_per_atom": 12, "magnetic_order": "none"}, "notes_on_the_results": {"notes": ["Charges from +3 to −3 were calculated, in a supercell of 80 atoms whose images lie 9.7 Å apart. There, at one mean-value k-point, away from Γ, VASP relaxed 66 defect structures with PBEsol, and then, with r²SCAN, the best at each charge that the defect held. A relaxation stops, often at its first step in the second functional, once it is predicted to gain under 4 meV more in the first or 8 meV in the second, and that gain is counted. One that runs out of steps may have up to 50 meV left. The size correction (after Kumagai and Oba) uses a static permittivity of 9.4 to 12.1 by axis. Of three sites it is on the one that is lowest at a charge of −3, by 0.78 and 0.79 eV in PBEsol. Its other charges were started only there, and on another site its levels may differ.", "Aligned by the mean electrostatic potential, HSE06's valence-band top lies 0.84 eV below r²SCAN's, and its conduction-band bottom 0.29 eV above r²SCAN's, whose gap is 2.63 eV with the supercell's settings. Unless it is said below, a deep level stays put while those edges move, so its depth changes by that edge's shift.", "The level (−1/−2) isn't given: a further hole may well be held like the one before it, but this method can't show how deeply. At the level (−2/−3) the hole is localised on a single O (one with 1 Ga and 1 In neighbours). Its energy is taken from the orbital that it empties, in the distorted cell with that orbital filled, since r²SCAN would spread it out, and moves with the valence-band top from r²SCAN to HSE06.", "At a charge of −3, one Ga atom nearby moves 1.8 Å, to lie between two empty sites, and then has 6 O at 1.99 to 2.02 Å. At a charge of 0, with one unpaired electron and 88% of the atoms' spin on two O, one O atom nearby moves 1.5 Å, and then has 1 O at 1.35 Å. At a charge of +1, one O atom nearby moves 1.9 Å, into the empty site, and then has 2 O at 1.39 to 1.54 Å. At a charge of +2, with one unpaired electron and 73% of the atoms' spin on one O, one O atom nearby moves 1.9 Å, into the empty site, and then has 2 O at 1.40 to 1.52 Å. At a charge of +3, one O atom nearby moves 1.6 Å, into the empty site, and then has 2 O at 1.42 to 1.45 Å, while one other O atom moves 1.5 Å towards the site, and 4 atoms have between them formed 3 O–O bonds of 1.42 to 1.46 Å. At a charge of −2 the defect has the localised hole. 83% of its orbital is on one O. The O's bond to Ga, of 1.85 Å, lengthens by 0.09 Å, and its bond to In, of 2.02 Å, lengthens by 0.09 Å.", "These energies put the crystal 12 meV per atom above its competing phases of other formulas, which is within the functional's error, so it is taken as level with them, which narrows the chemical potentials' range or fixes them.", "The following capture's numbers are only for information, and aren't settled, since it isn't known whether both of its states are stable. At a charge of +1 the defect can capture an electron from the conduction-band bottom, which frees 2.07 eV. Its luminescence isn't settled, since with the atoms held the charge of 0 didn't stay on the defect, so these numbers are only for information. The atoms then move, by 5.7 amu^½ Å in mass-weighted distance, and give 2.59 eV to phonons, which is more than that, so it gives off no light. Of that relaxation, 0.24 eV is the correction for the cell's size, mostly for the ions' polarisation beyond it. The motion and its forces are only those within the cell. By the forces that set off that motion, the phonons' mean energy is 17 meV, and so the Huang–Rhys factor is 156. The two states' parabolas cross 0.03 eV up, which is the classical barrier to capture without light. Any error in HSE06's gap passes into these energies.", "These further numbers aren't settled. A state at a charge of −1 isn't counted, since this method can't put a further, loosely held hole on the same footing as the trapped first one. If it is counted, then by r²SCAN's own states, at +3, +2, +1, 0, −1, −2 and −3, without the trapped one, (0/−1) lies 1.83 eV below the conduction-band bottom, and (−1/−2) lies 1.49 eV below the conduction-band bottom.", "By this method a hole also traps itself in the perfect crystal, by 0.55 eV, so no more than the rest of its depth binds it to the defect. Whether a charge more positive than −1 is stable isn't known, since that turns on an energy that this method can't give.", "These numbers aren't settled, and are only for information. The charges that came out stable are +3, +2, +1, 0, −2 and −3. With the Fermi level at the valence-band top, the formation energy came out at 9.44 eV or less at a charge of −1. A bound isn't a run's energy, but that of the next charge with a weakly bound carrier added. Counted from the valence-band top, the runs put the level (+3/+2) at 0.96 eV, the level (+2/+1) at 1.29 eV, the level (+1/0) at 1.69 eV and the level (0/−2) at 1.98 eV. In mid-gap the formation energy came out at 5.73 eV.", "The size correction reaches 2.0 eV, so the energy at a charge of −3 is less sure. Only the nearest neighbours are listed, so longer bonds may be left out. HSE06 often makes so wide a gap too narrow, by a few tenths of an eV or, in the widest, by over 2 eV, so levels may lie further from one edge or both than is given, and one just inside the true gap may be missed. The edges' error also passes into the formation energies of charged states, and of those with a shallow or localised carrier."]}, "run_times": {"this_property": ["Our DFT code, r²SCAN single point (20 atoms, 48 k-points): 10 s on 4 vCPUs (AMD EPYC).", "Our DFT code, HSE06 single point with band energies (20 atoms, 48 k-points, bands at 3 k-points): 2.9 min on 16 vCPUs (AMD EPYC).", "Our DFT code, r²SCAN single point with band energies (20 atoms, 100 k-points, bands at 4 k-points): 9 s on 16 vCPUs (AMD EPYC).", "Our DFT code, r²SCAN DFPT Γ-point phonons, permittivity and Born charges with their ground state (20 atoms, 80 k-points, further k-points of its own for the field's response): 2.5 min on 16 vCPUs (AMD EPYC).", "pydefect, finite-size charge corrections, 82 runs: 2 to 4 s each on 4 vCPUs, summing to 3.4 min.", "Its runs, timed or not, include those on the perfect crystal, and any on an element, but not those behind its hull of competing phases."]}}